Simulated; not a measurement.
{"formula": "CoFeSb4O12", "space_group": "Cmmm", "property": "Mössbauer parameters", "of": {"nucleus": "121Sb"}, "method": {"name": "r²SCAN", "program": "dft", "known_error": "In our tests its isomer shifts missed 16 measured ones by 0.5 mm/s on average, and its quadrupole couplings missed 83 measured ones of various elements, three of them Sb's, by 10% in the median."}, "notes": ["The parameters are for atoms at rest. Velocities are for the γ ray of 37.13 keV. They are calculated without the U, on the structure and in the magnetic order that r²SCAN+U gave. The coupling is eQVzz, for the ground level's tabulated quadrupole moment Q of −543 mb (Stone, IAEA, INDC(NDS)-0833, 2021). A site's number counts its element's sites in the structure's order.", "The hyperfine field rests on the calculated magnetic order, leaves out its orbital and dipolar parts, and isn't given as a value. At Sb in Pd₂MnSb it was 15% too large (Phys. Rev. C 13, OSTI 7362589).", "The isomer shift is against InSb, from the density at the nucleus by a straight line that is fitted to the measured shifts of 16 sites. In our tests that line put InSb itself at +0.47 mm/s, and not at zero. How well it ranks similar crystals hasn't been tested.", "Spin–orbit coupling is left out, which can move the gradients at and beside Sb. In our tests it moved some heavy elements' by next to nothing, and Bi's in Bi₂Se₃ by over half.", "The gradients are those of the magnetic state, whose order, uneven filling of the orbitals or slight distortion can give a site a gradient or an asymmetry that the structure's symmetry forbids.", "Where the asymmetry is near 1, the signs and Vzz's axis say little.", "The remaining notes are on the crystal's structure and ground state.", "In our tests on oxides, the gap in r²SCAN with a U missed measured ones by 0.5 eV on average, and was about as often too wide as too narrow.", "r²SCAN+U can choose the wrong magnetic order, or give one to a crystal that really has none."], "caution": "The crystal's structure or ground state is in some doubt; see the notes after the results.", "values": {"sites": {"Sb1": {"isomer_shift_mm_per_s": 7.5, "quadrupole_coupling_mm_per_s": 1.49, "Vzz_1e21_V_per_m2": -3.4, "asymmetry": 0.91, "Vzz_axis": "along c", "contact_hyperfine_field_T": null}, "Sb2": {"isomer_shift_mm_per_s": 7.52, "quadrupole_coupling_mm_per_s": 1.65, "Vzz_1e21_V_per_m2": -3.76, "asymmetry": 0.5, "Vzz_axis": "along c", "contact_hyperfine_field_T": null}}, "mean_isomer_shift_mm_per_s": 7.51}, "structure": {"cell": {"a": 6.613, "b": 6.622, "c": 9.358}, "sites": [["Co", "2a", 0, 0, 0], ["Fe", "2c", 0.5, 0, 0.5], ["Sb", "4k", 0, 0, 0.3315], ["Sb", "4l", 0, 0.5, 0.167], ["O", "4g", 0.3104, 0, 0], ["O", "4j", 0, 0.188, 0.5], ["O", "8n", 0, 0.1992, 0.1731], ["O", "8o", 0.3003, 0, 0.3251]], "relaxed_in": "r²SCAN+U (U = 2.3 eV on Co and 2.5 eV on Fe)", "starting_structure": "a guess, made by putting other elements into another crystal's structure, and relaxing or resizing it with learned potentials"}, "ground_state": {"method": "r²SCAN+U", "program": "dft", "energy_above_hull_meV_per_atom": 0, "magnetic_order": "antiferromagnetic"}, "notes_on_the_results": {"notes": ["At Sb1 the calculation gives a contact hyperfine field of size 6.0 T.", "At Sb2 the calculation gives a contact hyperfine field of size 11.0 T.", "By Löwdin's projections, Sb1's valence shell holds 1.01 s and 1.74 p electrons, of which the p orbital along the axis of Vzz holds 0.58 electrons, and the two across it 0.58 each on average; Sb2's valence shell holds 1.01 s and 1.74 p electrons, of which the p orbital along the axis of Vzz holds 0.58 electrons, and the two across it 0.58 each on average. These counts move charge from anions to cations, so they compare only between sites with like neighbours, and to about 0.03 electron. In our tests an imbalance of under 0.2 electron followed the gradient poorly. In a few test crystals an s electron was worth about −19 mm/s of shift, and a p electron +1.", "The remaining notes are on the crystal's structure and ground state.", "The electrons with a U may settle in several states, and this is the lowest that a search found in this cell.", "The ground state's band edges weren't searched for again with spin–orbit coupling, so its gap with that may be too wide."]}, "run_times": {"this_property": ["r²SCAN single point, 3 runs (36 atoms, spin-polarised): from 46 s (24 k-points) to 4.8 min (224 k-points) on 16 vCPUs (AMD EPYC), summing to 9.4 min.", "r²SCAN single point with electric field gradients, 2 runs (36 atoms, spin-polarised): 2.4 min (144 k-points) and 4.2 min (270 k-points) on 16 vCPUs (AMD EPYC).", "Together these used 4.3 vCPU-hours."]}}